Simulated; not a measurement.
{"formula": "CrMnIrGe", "space_group": "F-43m", "property": "magnetocrystalline anisotropy and orbital moments", "method": {"name": "r²SCAN with spin–orbit coupling, by second variation with a local stand-in for r²SCAN's exchange–correlation kernel in the spins' response", "program": "dft", "known_error": "We haven't tested its orbital moments against measurements."}, "notes": ["Orbital moments are means over a site's atoms, within atomic spheres, in second variation, and positive where parallel to the atom's spin.", "The finest k-mesh has 729 points, with 43 empty bands and a smearing of 0.1 eV.", "The remaining notes are on the crystal's structure and ground state.", "r²SCAN puts the magnetic metals Cr, Fe and Co too low in energy beside many of their compounds, so one that has been made can seem unstable, most of all where that element is among its competing phases.", "r²SCAN can give a metal moments that are too large, or that the real one lacks, and can choose the wrong order."], "values": {"anisotropy_constant_MJ_per_m3": null, "spin_magnetisation_T": 0.35, "orbital_moments_μB": {"spins along a": {"Cr": 0.022, "Mn": 0.034, "Ir": 0.017}}}, "structure": {"cell": {"a": 6.027}, "sites": [["Cr", "4a", 0, 0, 0], ["Mn", "4c", 0.25, 0.25, 0.25], ["Ir", "4b", 0.5, 0.5, 0.5], ["Ge", "4d", 0.75, 0.75, 0.75]], "relaxed_in": "r²SCAN", "starting_structure": "a calculated one from the Open Quantum Materials Database"}, "ground_state": {"method": "r²SCAN", "program": "dft", "energy_above_hull_meV_per_atom": 40, "magnetic_order": "ferrimagnetic"}, "notes_on_the_results": {"notes": ["In the calculated order, spins are opposed in all of the Cr–Mn pairs at 2.61 Å. The real crystal's pattern can be another.", "Spin–orbit coupling is added to the collinear state by second variation. In r²SCAN the spin moments within atomic spheres are Cr −2.52, Mn 3.74, Ir 0.32, Ge 0.09 μB.", "The crystal and its order are cubic, so to second order in the coupling no direction is favoured. The fourth-order constant that is left isn't calculated. In a metal it is usually some hundredths of a MJ/m³, but can be much more where an atom has a large orbital moment.", "The remaining notes are on the crystal's structure and ground state.", "Spin–orbit coupling takes the ground state's density of states at the Fermi level from 0.53 to 0.41 per eV per atom."]}, "run_times": {"this_property": ["r²SCAN single point with force-theorem magnetic anisotropy (4 atoms, 9×9×9 k-mesh, spin-polarised): 25 s on 4 vCPUs (AMD EPYC)."]}}